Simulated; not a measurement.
{"formula": "K2CoSnO4", "space_group": "I-4", "property": "magnetic ordering temperature, exchange couplings and magnons", "method": {"name": "r²SCAN+U (U = 2.3 eV on Co) fit to collinear orders' energies, with a classical Monte Carlo", "program": "The DFT code and UppASD 6.0.2", "known_error": "On oxides and fluorides with a U it was mostly too low, and came within a quarter of the measured ordering temperature for 7 of 9 in our first test but only 1 of 11 in a second, where it gave 0.1 to 2 times the measured one, and it was far too high for a ferromagnetic iodide."}, "notes": ["The couplings are from the energies of collinear orders, with the relaxed crystal held. 14 runs were made, in cells of up to 32 atoms. The k-meshes have 16 to 36 points.", "The Curie–Weiss temperature is much rougher than an ordering temperature, and can have the wrong sign where couplings compete.", "A coupling's neighbours are the number of such pairs that an atom of its first site has, on average.", "With the same couplings, quantum spins S would have mean-field and Curie–Weiss temperatures (S + 1)/S times as large as these classical ones.", "With a U the couplings and magnons may still be too strong. Classical spins order too low, which can hide that in the temperature.", "The values leave out spin–orbit coupling.", "The remaining notes are on the crystal's structure and ground state.", "In our tests on oxides, the gap in r²SCAN with a U missed measured ones by 0.5 eV on average, and was about as often too wide as too narrow.", "r²SCAN+U can choose the wrong magnetic order, or give one to a crystal that really has none."], "values": {"curie_temperature_K": 6.3, "mean_field_temperature_K": 8.0, "curie_weiss_temperature_K": 8.0, "model_keeps_the_order": true, "magnon_bandwidth_meV": 2.6, "spin_wave_stiffness_meV_Å2": 7.2, "exchange_stiffness_pJ_per_m": 0.07, "mean_spins_with_what_they_induce_μB": {"Co": 3.0}, "chief_couplings": [{"pair": "Co–Co", "distance_Å": 5.62, "neighbours": 8, "J_meV": 0.25}, {"pair": "Co–Co", "distance_Å": 5.93, "neighbours": 4, "J_meV": 0.03}]}, "structure": {"cell": {"a": 5.931, "c": 7.477}, "sites": [["K", "2a", 0, 0, 0], ["K", "2c", 0, 0.5, 0.25], ["Co", "2b", 0, 0, 0.5], ["Sn", "2d", 0, 0.5, 0.75], ["O", "8g", 0.151, 0.2601, 0.6136]], "relaxed_in": "r²SCAN+U (U = 2.3 eV on Co)", "starting_structure": "a calculated one from the Alexandria database"}, "ground_state": {"method": "r²SCAN+U", "program": "dft", "energy_above_hull_meV_per_atom": 46, "magnetic_order": "ferromagnetic"}, "notes_on_the_results": {"notes": ["They are fitted to E = −Σ J e·e over pairs of unit vectors, so a positive J favours parallel spins. There are 4 couplings, out to 8.4 Å, which take in those of longer bonds. Of the couplings, 2 are too small to tell from none, and taken as none. The fit misses the energies by 0.02 meV per spin, where those energies span 2.0 meV per spin.", "All of one atom's couplings add up to: Co +2.08 meV.", "In the model this order is stable against every small turn, so no spiral, canting or other order lies lower.", "The magnons are from linear spin-wave theory without anisotropy. Their stiffness is the geometric mean of three principal values that run from 6.4 to 9.2 meV Å².", "The remaining notes are on the crystal's structure and ground state.", "The crystal lies 46 meV per atom above another structure of this formula, one from our own calculations in space group C2/m."]}, "run_times": {"this_property": ["r²SCAN+U single point, 10 runs (spin-polarised): from 21 s (16 atoms, 36 k-points) to 54 s (32 atoms, 16 k-points) on 4 vCPUs (Intel Xeon), summing to 6.5 min.", "r²SCAN+U single point, 4 runs (32 atoms, 16 k-points, spin-polarised): 20 to 28 s each on 16 vCPUs (Intel Xeon), summing to 1.7 min.", "UppASD, classical Heisenberg Monte Carlo temperature scan with the model's ground state and spin waves (1 spin and 6 couplings per cell, supercells of some thousands of spins): 24 s on 16 vCPUs (AMD EPYC).", "Together these used 59 vCPU-minutes."]}}